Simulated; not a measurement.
{"formula": "LaScRh", "space_group": "P4/nmm", "property": "orbital make-up of the electronic states", "method": {"name": "r²SCAN, with Löwdin's projections of the states", "program": "our DFT code", "known_error": "In our tests on 61 crystals, our DFT code and VASP agreed within 0.05 eV on a centre and 1 point on a share nine times in ten, but another choice of orbitals often changes a share by 10 to 60% of itself, and typically moves a centre by 0.1 eV, or by 0.3 for an early metal's d and 0.7 for a metal's p."}, "notes": ["Our DFT code projects the states on free atoms' orbitals, made orthogonal by Löwdin's method, and our own script averages over energy, so counts and shares are approximate.", "A shell's centre is the mean energy of the middle 80% of its filled states, over all its element's atoms, and its marks are the means around their 10% and 90% points. Its count includes its share of the bonds, so a formally empty shell has one too.", "Energies are from the Fermi level, and states are counted down to −12 eV, or −17 for La 5d and Sc 3d. A shell may have gaps between its marks, so its centre is a mean and needn't be a level. Weight in a distant band can pull a mark far out, and the centre too.", "Densities of states are of both spins, and are converged to about 5%, except beside narrow peaks and in dips. Those at the Fermi level are averaged over about 0.1 eV, so beside a steep edge they take in its tail.", "The rest of the states lies in shells that aren't named, such as most elements' outer s, or in no orbital, as between the atoms. Most metals' empty p shells aren't projected on, so their neighbours' counts and shares take in part of that weight.", "The d shells of La and Sc are wide enough to take in part of the neighbours' states, so their weight in the filled states and at the Fermi level can be too high.", "The f shell of La is empty in the free atom, so its count is mixed in from other states, and its weight in the filled states and at the Fermi level depends much on the projection."], "structure": {"origin_choice": 2, "cell": {"a": 4.696, "c": 6.509}, "sites": [["La", "2c", 0.25, 0.25, 0.3788], ["Sc", "2a", 0.75, 0.25, 0], ["Rh", "2c", 0.25, 0.25, 0.7779]], "relaxed_in": "r²SCAN", "starting_structure": "a calculated one from the Alexandria database"}, "values": {"filled_shells": {"La 5d": {"electrons_per_atom": 2.4, "centre_eV": -1.77, "lower_mark_eV": -3.4, "upper_mark_eV": -0.2}, "La 4f": {"electrons_per_atom": 0.2, "centre_eV": -2.24, "lower_mark_eV": -3.1, "upper_mark_eV": -0.4}, "Sc 3d": {"electrons_per_atom": 1.7, "centre_eV": -1.78, "lower_mark_eV": -3.2, "upper_mark_eV": -0.2}, "Rh 4d": {"electrons_per_atom": 8.3, "centre_eV": -2.76, "lower_mark_eV": -3.3, "upper_mark_eV": -2.1}}, "states_at_the_fermi_level_per_eV_per_atom": 1.14, "mean_states_per_eV_per_atom_in_ranges_from_the_fermi_level": {"−1.5 to 0 eV": 0.65, "−0.3 to 0 eV": 1.04, "0 to 0.3 eV": 1.13, "0 to 1.5 eV": 1.03}, "shares_at_the_fermi_level_percent": {"La 5d": 44, "Sc 3d": 27, "Rh 4d": 11, "La 4f": 2, "the rest": 16}, "states_at_the_fermi_level_per_eV_per_atom_of_its_element": {"La 5d": 1.52, "La 4f": 0.071, "Sc 3d": 0.94, "Rh 4d": 0.36}}, "ground_state": {"method": "r²SCAN", "program": "our DFT code", "energy_above_hull_meV_per_atom": 53, "magnetic_order": "none"}, "notes_on_the_results": {"notes": ["Within 1.5 eV of the Fermi level the density of states, per eV and atom and averaged over about 0.1 eV, is highest (2.20) at the upper end of that range. Within 1.5 eV of the Fermi level it is lowest (0.23) at the lower end of that range."]}, "run_times": {"this_property": ["Our DFT code, r²SCAN single point with density of states (6 atoms, 384 k-points, 1,960-point k-mesh for the density of states): 65 s on 4 vCPUs (Intel Xeon)."]}}